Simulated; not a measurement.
{"series": "recombinative desorption, as the face changes (reaction: C₂H₅* + H* → C₂H₆(g); crystal: AlN; cover of the other sites: H)", "what_changes": "the face", "about": "These values are gathered from the members' own records, and the series may have further members that aren't given here. A pair of members is compared in the methods that have both. The methods disagree on it if two put it in opposite orders, each by more than any stated margin, and it's otherwise too close to tell if one is within that margin. Signs are counted likewise. A percentage is null where the mean size is within the margin. Agreement between methods doesn't show that they're right.", "quantities": [{"quantity": "the largest rise on the whole way from the reactants to the products, any desorption included, in eV", "methods_and_checks": ["Plane-wave PAW DFT on slabs in the DFT code, with no zero-point terms. A learned potential proposed the structures, r²SCAN+rVV10 converged them, and any other method is a single point on those. This sort of step missed our check against measurements. Against 6 measured barriers to the desorption of H₂ from Si, Ge and diamond, and of HCl and HBr from Ge, with zero-point terms added and the lowest of our mechanisms for each, r²SCAN+rVV10 was off by 0.33 eV on average (15% of their mean size), and too high in 4. On the same structures the error was 0.34 eV (15%) in HSE06-D3(BJ), 0.43 eV (19%) in rev-vdW-DF2, 0.49 eV (21%) in RPBE. Of 8 differences over 0.3 eV between those cases, r²SCAN+rVV10 had the right sign in 8, and was off by 0.63 eV (39%) on average. Most of the references rest on desorption peaks with an assumed prefactor, and are uncertain by about 15%. The largest misses, on diamond, are each for one mechanism. RPBE has no dispersion term, so can put a state that dispersion binds, as it does a large adsorbed molecule, far too high. The methods' agreement is therefore also counted without it."], "members": [{"member": "(0001), at two neighbouring top atoms (Al–C₂H₅ and Al–H), with one top atom in four uncovered", "r²SCAN+rVV10": 2.77, "HSE06-D3(BJ)": 2.96, "rev-vdW-DF2": 2.52, "RPBE": 2.32, "ωB97M-V": 3.16}, {"member": "(0001)-2×2 with N adatoms, at an adatom and the nearest rest atom (N–C₂H₅ and Al–H)", "note": "Its own record lists a doubt.", "r²SCAN+rVV10": 3.81, "HSE06-D3(BJ)": 4.15, "rev-vdW-DF2": 3.75, "RPBE": 3.63}], "agreement": {"margin": 0.03, "all methods but RPBE": {"on_each_member's_sign": {"agree": 2, "disagree": 0}, "on_each_pair's_order": {"agree": 1, "disagree": 0}}, "all methods": {"on_each_member's_sign": {"agree": 2, "disagree": 0}, "on_each_pair's_order": {"agree": 1, "disagree": 0}}, "HSE06-D3(BJ) against r²SCAN+rVV10": {"on_each_member's_sign": {"agree": 2, "disagree": 0}, "on_each_pair's_order": {"agree": 1, "disagree": 0}, "mean_difference": 0.265, "mean_absolute_difference_as_percent_of_the_mean_size": 8.1, "mean_absolute_difference_in_changes_between_members_as_percent_of_their_mean_size": 14.4}, "rev-vdW-DF2 against r²SCAN+rVV10": {"on_each_member's_sign": {"agree": 2, "disagree": 0}, "on_each_pair's_order": {"agree": 1, "disagree": 0}, "mean_difference": -0.155, "mean_absolute_difference_as_percent_of_the_mean_size": 4.7, "mean_absolute_difference_in_changes_between_members_as_percent_of_their_mean_size": 18.3}, "RPBE against r²SCAN+rVV10": {"on_each_member's_sign": {"agree": 2, "disagree": 0}, "on_each_pair's_order": {"agree": 1, "disagree": 0}, "mean_difference": -0.315, "mean_absolute_difference_as_percent_of_the_mean_size": 9.6, "mean_absolute_difference_in_changes_between_members_as_percent_of_their_mean_size": 26.0}}}, {"quantity": "the reaction energy, in eV", "methods_and_checks": ["Plane-wave PAW DFT on slabs in the DFT code, with no zero-point terms. A learned potential proposed the structures, r²SCAN+rVV10 converged them, and any other method is a single point on those. This sort of step missed our check against measurements. Against 6 measured barriers to the desorption of H₂ from Si, Ge and diamond, and of HCl and HBr from Ge, with zero-point terms added and the lowest of our mechanisms for each, r²SCAN+rVV10 was off by 0.33 eV on average (15% of their mean size), and too high in 4. On the same structures the error was 0.34 eV (15%) in HSE06-D3(BJ), 0.43 eV (19%) in rev-vdW-DF2, 0.49 eV (21%) in RPBE. Of 8 differences over 0.3 eV between those cases, r²SCAN+rVV10 had the right sign in 8, and was off by 0.63 eV (39%) on average. Most of the references rest on desorption peaks with an assumed prefactor, and are uncertain by about 15%. The largest misses, on diamond, are each for one mechanism. RPBE has no dispersion term, so can put a state that dispersion binds, as it does a large adsorbed molecule, far too high. The methods' agreement is therefore also counted without it."], "members": [{"member": "(0001), at two neighbouring top atoms (Al–C₂H₅ and Al–H), with one top atom in four uncovered", "r²SCAN+rVV10": 2.77, "HSE06-D3(BJ)": 2.96, "rev-vdW-DF2": 2.49, "RPBE": 1.64, "ωB97M-V": 3.16}, {"member": "(0001)-2×2 with N adatoms, at an adatom and the nearest rest atom (N–C₂H₅ and Al–H)", "note": "Its own record lists a doubt.", "r²SCAN+rVV10": 1.88, "HSE06-D3(BJ)": 2.01, "rev-vdW-DF2": 1.84, "RPBE": 1.25}], "agreement": {"margin": 0.03, "all methods but RPBE": {"on_each_member's_sign": {"agree": 2, "disagree": 0}, "on_each_pair's_order": {"agree": 1, "disagree": 0}}, "all methods": {"on_each_member's_sign": {"agree": 2, "disagree": 0}, "on_each_pair's_order": {"agree": 1, "disagree": 0}}, "HSE06-D3(BJ) against r²SCAN+rVV10": {"on_each_member's_sign": {"agree": 2, "disagree": 0}, "on_each_pair's_order": {"agree": 1, "disagree": 0}, "mean_difference": 0.16, "mean_absolute_difference_as_percent_of_the_mean_size": 6.9, "mean_absolute_difference_in_changes_between_members_as_percent_of_their_mean_size": 6.7}, "rev-vdW-DF2 against r²SCAN+rVV10": {"on_each_member's_sign": {"agree": 2, "disagree": 0}, "on_each_pair's_order": {"agree": 1, "disagree": 0}, "mean_difference": -0.16, "mean_absolute_difference_as_percent_of_the_mean_size": 6.9, "mean_absolute_difference_in_changes_between_members_as_percent_of_their_mean_size": 27.0}, "RPBE against r²SCAN+rVV10": {"on_each_member's_sign": {"agree": 2, "disagree": 0}, "on_each_pair's_order": {"agree": 1, "disagree": 0}, "mean_difference": -0.88, "mean_absolute_difference_as_percent_of_the_mean_size": 37.8, "mean_absolute_difference_in_changes_between_members_as_percent_of_their_mean_size": 56.2}}}]}